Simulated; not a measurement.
{"series": "Two layers of MoS₂, parallel", "what_changes": "the vertical pressure", "about": "These values are gathered from the members' own records, and the series may have further members that aren't given here. A pair of members is compared in the methods that have both. The methods disagree on it if two put it in opposite orders, each by more than any stated margin, and it's otherwise too close to tell if one is within that margin. Signs are counted likewise. A percentage is null where the mean size is within the margin. Agreement between methods doesn't show that they're right.", "quantities": [{"quantity": "the size of the change in the potential's step between the two hollow stackings, in mV", "methods_and_checks": ["Plane-wave PAW DFT in VASP, for free-standing layers with static nuclei, each in its method's own structure. Any values in HSE06 or the RPA are instead single points on the r²SCAN+rVV10 structures. Each layer's type of structure is assumed, and it may never have been made in that form. r²SCAN+rVV10's steps are 10% off measured ones in bilayers and 20% in thicker stacks, for BN and dichalcogenides. It puts MoS₂'s above those of WS₂, MoSe₂ and WSe₂, where the one study of all four puts it lowest. Barriers, binding energies and gaps weren't checked against measurements, and the one wall's width that was is 51% too large. "], "members": [{"member": "0 GPa", "r²SCAN+rVV10": 108.0, "LDA": 168.2, "HSE06-D3(BJ)": 99.4}, {"member": "0.5 GPa", "r²SCAN+rVV10": 124.3, "LDA": 187.3, "HSE06-D3(BJ)": 114.3}, {"member": "1 GPa", "r²SCAN+rVV10": 139.7, "LDA": 202.8, "HSE06-D3(BJ)": 129.6}, {"member": "2 GPa", "r²SCAN+rVV10": 165.1, "LDA": 231.2, "HSE06-D3(BJ)": 155.0}, {"member": "4 GPa", "r²SCAN+rVV10": 208.8, "LDA": 274.1, "HSE06-D3(BJ)": 199.3}, {"member": "8 GPa", "r²SCAN+rVV10": 276.8, "LDA": 334.2, "HSE06-D3(BJ)": 270.8}], "agreement": {"all methods": {"on_each_member's_sign": {"agree": 6, "disagree": 0}, "on_each_pair's_order": {"agree": 15, "disagree": 0}}, "LDA against r²SCAN+rVV10": {"on_each_member's_sign": {"agree": 6, "disagree": 0}, "on_each_pair's_order": {"agree": 15, "disagree": 0}, "mean_difference": 62.5, "mean_absolute_difference_as_percent_of_the_mean_size": 36.7, "mean_absolute_difference_in_changes_between_members_as_percent_of_their_mean_size": 5.2}, "HSE06-D3(BJ) against r²SCAN+rVV10": {"on_each_member's_sign": {"agree": 6, "disagree": 0}, "on_each_pair's_order": {"agree": 15, "disagree": 0}, "mean_difference": -9.05, "mean_absolute_difference_as_percent_of_the_mean_size": 5.3, "mean_absolute_difference_in_changes_between_members_as_percent_of_their_mean_size": 2.3}}}, {"quantity": "the barrier to sliding out of the lower hollow, in meV per cell"}, {"quantity": "the spacing in the lower hollow, in Å", "methods_and_checks": ["Plane-wave PAW DFT in VASP, for free-standing layers with static nuclei, each in its method's own structure. Any values in HSE06 or the RPA are instead single points on the r²SCAN+rVV10 structures. Each layer's type of structure is assumed, and it may never have been made in that form. r²SCAN+rVV10's steps are 10% off measured ones in bilayers and 20% in thicker stacks, for BN and dichalcogenides. It puts MoS₂'s above those of WS₂, MoSe₂ and WSe₂, where the one study of all four puts it lowest. Barriers, binding energies and gaps weren't checked against measurements, and the one wall's width that was is 51% too large. "], "members": [{"member": "0 GPa", "r²SCAN+rVV10": 3.111, "LDA": 2.889}, {"member": "0.5 GPa", "r²SCAN+rVV10": 3.049, "LDA": 2.834}, {"member": "1 GPa", "r²SCAN+rVV10": 2.99, "LDA": 2.786}, {"member": "2 GPa", "r²SCAN+rVV10": 2.903, "LDA": 2.709}, {"member": "4 GPa", "r²SCAN+rVV10": 2.773, "LDA": 2.597}, {"member": "8 GPa", "r²SCAN+rVV10": 2.598, "LDA": 2.446}], "agreement": {"margin": 0.005, "all methods": {"on_each_member's_sign": {"agree": 6, "disagree": 0}, "on_each_pair's_order": {"agree": 15, "disagree": 0}}, "LDA against r²SCAN+rVV10": {"on_each_member's_sign": {"agree": 6, "disagree": 0}, "on_each_pair's_order": {"agree": 15, "disagree": 0}, "mean_difference": -0.194, "mean_absolute_difference_as_percent_of_the_mean_size": 6.7, "mean_absolute_difference_in_changes_between_members_as_percent_of_their_mean_size": 13.7}}}, {"quantity": "the gap in the hollow that is lower in r²SCAN+rVV10, in eV", "methods_and_checks": ["Plane-wave PAW DFT in VASP, for free-standing layers with static nuclei, each in its method's own structure. Any values in HSE06 or the RPA are instead single points on the r²SCAN+rVV10 structures. Each layer's type of structure is assumed, and it may never have been made in that form. r²SCAN+rVV10's steps are 10% off measured ones in bilayers and 20% in thicker stacks, for BN and dichalcogenides. It puts MoS₂'s above those of WS₂, MoSe₂ and WSe₂, where the one study of all four puts it lowest. Barriers, binding energies and gaps weren't checked against measurements, and the one wall's width that was is 51% too large. "], "members": [{"member": "0 GPa", "r²SCAN+rVV10": 1.3, "LDA": 1.166, "HSE06": 1.715}, {"member": "0.5 GPa", "r²SCAN+rVV10": 1.249, "LDA": 1.111, "HSE06": 1.661}, {"member": "1 GPa", "r²SCAN+rVV10": 1.198, "LDA": 1.06, "HSE06": 1.607}, {"member": "2 GPa", "r²SCAN+rVV10": 1.111, "LDA": 0.974, "HSE06": 1.515}, {"member": "4 GPa", "r²SCAN+rVV10": 0.958, "LDA": 0.833, "HSE06": 1.349}, {"member": "8 GPa", "r²SCAN+rVV10": 0.697, "LDA": 0.603, "HSE06": 1.066}], "agreement": {"margin": 0.02, "all methods": {"on_each_member's_sign": {"agree": 6, "disagree": 0}, "on_each_pair's_order": {"agree": 15, "disagree": 0}}, "LDA against r²SCAN+rVV10": {"on_each_member's_sign": {"agree": 6, "disagree": 0}, "on_each_pair's_order": {"agree": 15, "disagree": 0}, "mean_difference": -0.128, "mean_absolute_difference_as_percent_of_the_mean_size": 11.8, "mean_absolute_difference_in_changes_between_members_as_percent_of_their_mean_size": 6.6}, "HSE06 against r²SCAN+rVV10": {"on_each_member's_sign": {"agree": 6, "disagree": 0}, "on_each_pair's_order": {"agree": 15, "disagree": 0}, "mean_difference": 0.4, "mean_absolute_difference_as_percent_of_the_mean_size": 36.8, "mean_absolute_difference_in_changes_between_members_as_percent_of_their_mean_size": 7.5}}}, {"quantity": "a lone shear wall's width in the continuum model, in nm", "methods_and_checks": ["Plane-wave PAW DFT in VASP, for free-standing layers with static nuclei, each in its method's own structure. Any values in HSE06 or the RPA are instead single points on the r²SCAN+rVV10 structures. Each layer's type of structure is assumed, and it may never have been made in that form. r²SCAN+rVV10's steps are 10% off measured ones in bilayers and 20% in thicker stacks, for BN and dichalcogenides. It puts MoS₂'s above those of WS₂, MoSe₂ and WSe₂, where the one study of all four puts it lowest. Barriers, binding energies and gaps weren't checked against measurements, and the one wall's width that was is 51% too large. "], "members": [{"member": "0 GPa", "r²SCAN+rVV10": 4.13, "LDA": 3.51}, {"member": "0.5 GPa", "r²SCAN+rVV10": 3.78, "LDA": 3.22}, {"member": "1 GPa", "r²SCAN+rVV10": 3.5, "LDA": 2.99}, {"member": "2 GPa", "r²SCAN+rVV10": 3.11, "LDA": 2.67}, {"member": "4 GPa", "r²SCAN+rVV10": 2.62, "LDA": 2.28}, {"member": "8 GPa", "r²SCAN+rVV10": 2.11, "LDA": 1.87}]}]}